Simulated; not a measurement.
{"formula": "BaTa6O16", "space_group": "Amm2", "property": "lattice thermal conductivity", "of": {"temperature_K": 300}, "method": {"name": "harmonic phonons by finite displacements in r²SCAN", "program": "Our DFT code for the forces and phonopy 4.13 for the interpolation, with our own scripts for the force constants and sums", "known_error": "In our tests of r²SCAN, 11 of 136 crystals with a measured structure had an imaginary mode, and in 7 crystals whose lowest mode was at 20i to 73i cm⁻¹, VASP's lay within 9 cm⁻¹ of it."}, "notes": ["The values leave out spin–orbit coupling.", "The remaining notes are on the crystal's structure and ground state.", "The gap in r²SCAN is typically 20 to 30% too narrow, by our tests."], "caution": "Some of these results are doubtful; see the notes after them.", "structure": {"cell": {"a": 3.882, "b": 10.283, "c": 15.124}, "sites": [["Ba", "2a", 0, 0, -0.0001], ["Ta", "2b", 0.5, 0, 0.1943], ["Ta", "2b", 0.5, 0, 0.4074], ["Ta", "4e", 0.5, 0.1852, 0.5848], ["Ta", "4e", 0.5, 0.1858, 0.8334], ["O", "2a", 0, 0, 0.1856], ["O", "2a", 0, 0, 0.4032], ["O", "2b", 0.5, 0, 0.5427], ["O", "2b", 0.5, 0, 0.8777], ["O", "4d", 0, 0.1763, 0.8515], ["O", "4d", 0, 0.1908, 0.5812], ["O", "4e", 0.5, 0.1225, 0.2944], ["O", "4e", 0.5, 0.1269, 0.0951], ["O", "4e", 0.5, 0.1504, 0.7112], ["O", "4e", 0.5, 0.1983, 0.4473]], "relaxed_in": "r²SCAN", "starting_structure": "a calculated one from the Materials Project"}, "values": {"conductivity_W_per_m_K": null}, "ground_state": {"method": "r²SCAN", "program": "our DFT code", "energy_above_hull_meV_per_atom": 7, "magnetic_order": "none"}, "notes_on_the_results": {"notes": ["No conductivity was calculated, since the Boltzmann equation needs every phonon to be real.", "There are imaginary modes at 4 of the 6 wavevectors that were calculated. The lowest calculated mode is 54i cm⁻¹ at Γ. It has 88% of its kinetic energy on Ta and 10% on O, and moves the atoms mostly along a. Ta moves furthest. So the crystal would distort at 0 K, unless zero-point motion prevents it. Heat can make such a structure stable, which harmonic phonons can't show."]}, "run_times": {"this_property": ["Our DFT code, r²SCAN single point (23 atoms, 96 k-points): 43 s on 4 vCPUs (AMD EPYC).", "Our DFT code, r²SCAN single point, 201 runs: from 13 s (23 atoms, 96 k-points) to 1.9 min (46 atoms, 48 k-points) on 16 vCPUs, summing to 2.2 h.", "Our DFT code, r²SCAN DFPT permittivity and Born charges with their ground state (23 atoms, 40 k-points, further k-points of its own for the field's response): 34 s on 16 vCPUs (AMD EPYC).", "phonopy, phonon spectrum and thermal properties from given force constants (23 atoms): 6 s on 4 vCPUs (AMD EPYC).", "phonopy, phonon density of states from given force constants (23 atoms): 3 s on 4 vCPUs (AMD EPYC).", "Together these used 36 vCPU-hours."]}}